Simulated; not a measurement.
{"formula": "Fe2Te4O11", "space_group": "P2_1/c", "property": "magnetic ordering temperature, exchange couplings and magnons", "method": {"name": "r²SCAN+U (U = 2.5 eV on Fe) fit to collinear orders' energies, with a classical Monte Carlo", "program": "The DFT code and UppASD 6.0.2", "known_error": "On oxides and fluorides with a U it was mostly too low, and came within a quarter of the measured ordering temperature for 7 of 9 in our first test but only 1 of 11 in a second, where it gave 0.1 to 2 times the measured one, and it was far too high for a ferromagnetic iodide."}, "notes": ["The couplings are from the energies of collinear orders, with the relaxed crystal held. 22 runs were made, in cells of up to 136 atoms. The k-meshes have 6 to 12 points.", "The magnons are from linear spin-wave theory without anisotropy.", "The Curie–Weiss temperature is much rougher than an ordering temperature, and can have the wrong sign where couplings compete.", "A coupling's neighbours are the number of such pairs that an atom of its first site has, on average.", "With the same couplings, quantum spins S would have mean-field and Curie–Weiss temperatures (S + 1)/S times as large as these classical ones.", "With a U the couplings and magnons may still be too strong. Classical spins order too low, which can hide that in the temperature.", "An element's sites are numbered as they come in the structure.", "The values leave out spin–orbit coupling.", "The remaining notes are on the crystal's structure and ground state.", "In our tests on oxides, the gap in r²SCAN with a U missed measured ones by 0.5 eV on average, and was about as often too wide as too narrow.", "r²SCAN+U can choose the wrong magnetic order, or give one to a crystal that really has none."], "values": {"neel_temperature_K": 22, "mean_field_temperature_K": 62, "curie_weiss_temperature_K": -83, "model_keeps_the_order": true, "magnon_bandwidth_meV": 7.2, "fastest_magnon_speed_km_per_s": 2.1, "slowest_magnon_speed_km_per_s": 0.76, "mean_spins_with_what_they_induce_μB": {"Fe1": 5.0, "Fe2": 5.0}, "chief_couplings": [{"pair": "Fe1–Fe2", "distance_Å": 3.42, "neighbours": 1, "spins": "opposed", "J_meV": -9.2}, {"pair": "Fe1–Fe2", "distance_Å": 5.19, "neighbours": 1, "spins": "parallel", "J_meV": -0.17}, {"pair": "Fe1–Fe2", "distance_Å": 5.6, "neighbours": 1, "spins": "opposed", "J_meV": -0.08}, {"pair": "Fe1–Fe2", "distance_Å": 5.64, "neighbours": 1, "spins": "parallel", "J_meV": -0.6}, {"pair": "Fe1–Fe2", "distance_Å": 5.86, "neighbours": 1, "spins": "opposed", "J_meV": -2.4}, {"pair": "Fe1–Fe2", "distance_Å": 7.05, "neighbours": 1, "spins": "opposed", "J_meV": -0.4}, {"pair": "Fe1–Fe2", "distance_Å": 7.12, "neighbours": 1, "spins": "parallel", "J_meV": -0.06}, {"pair": "Fe1–Fe1", "distance_Å": 4.6, "neighbours": 2, "spins": "parallel", "J_meV": -0.47}, {"pair": "Fe1–Fe1", "distance_Å": 6.58, "neighbours": 1, "spins": "opposed", "J_meV": -7.3}, {"pair": "Fe1–Fe1", "distance_Å": 6.64, "neighbours": 1, "spins": "opposed", "J_meV": -1.9}, {"pair": "Fe1–Fe1", "distance_Å": 6.98, "neighbours": 2, "spins": "parallel", "J_meV": -1.7}, {"pair": "Fe1–Fe1", "distance_Å": 7.1, "neighbours": 2, "spins": "opposed", "J_meV": -0.6}, {"pair": "Fe2–Fe2", "distance_Å": 5.72, "neighbours": 2, "spins": "opposed", "J_meV": -0.6}, {"pair": "Fe2–Fe2", "distance_Å": 5.76, "neighbours": 1, "spins": "opposed", "J_meV": -2.0}, {"pair": "Fe2–Fe2", "distance_Å": 6.98, "neighbours": 2, "spins": "parallel", "J_meV": 0.31}]}, "structure": {"cell": {"a": 11.861, "b": 6.981, "c": 14.198, "beta": 123.17}, "sites": [["Fe", "4e", 0.1143, 0.2462, 0.3714], ["Fe", "4e", 0.285, 0.5451, 0.5986], ["Te", "4e", 0.0025, 0.2409, 0.523], ["Te", "4e", 0.2284, 0.7005, 0.3364], ["Te", "4e", 0.3753, 0.2048, 0.3653], ["Te", "4e", 0.3991, 0.1018, 0.6469], ["O", "4e", 0.0451, 0.7437, 0.2721], ["O", "4e", 0.0701, 0.0625, 0.4607], ["O", "4e", 0.0947, 0.0804, 0.9734], ["O", "4e", 0.164, 0.7231, 0.6134], ["O", "4e", 0.2063, 0.0756, 0.8228], ["O", "4e", 0.2431, 0.0653, 0.3722], ["O", "4e", 0.278, 0.7094, 0.4853], ["O", "4e", 0.2933, 0.1791, 0.2071], ["O", "4e", 0.3653, 0.1732, 0.0632], ["O", "4e", 0.4553, 0.6767, 0.7096], ["O", "4e", 0.4744, 0.5374, 0.8951]], "relaxed_in": "r²SCAN+U (U = 2.5 eV on Fe)", "starting_structure": "a measured one from the Crystallography Open Database"}, "ground_state": {"method": "r²SCAN+U", "program": "dft", "energy_above_hull_meV_per_atom": 0, "magnetic_order": "antiferromagnetic"}, "notes_on_the_results": {"notes": ["They are fitted to E = −Σ J e·e over pairs of unit vectors, so a positive J favours parallel spins. There are 16 couplings, out to 7.1 Å, which take in those of longer bonds. Of the couplings, 1 is too small to tell from none, and taken as none. The fit misses the energies by 0.05 meV per spin, where those energies span 19 meV per spin.", "All of one atom's couplings add up to: Fe1 +17.2, Fe2 +15.0 meV. In such a sum each counts as positive where it favours this order. In the model, parallel spins lie 19 meV per spin above this order, with the structure held.", "In the model this order is stable against every small turn, so no spiral, canting or other order lies lower."]}, "run_times": {"this_property": ["r²SCAN+U single point, 22 runs (spin-polarised): from 28 s (68 atoms, 12 k-points) to 1.9 min (136 atoms, 6 k-points) on 16 vCPUs, summing to 20 min.", "UppASD, classical Heisenberg Monte Carlo temperature scan with the model's ground state and spin waves (16 spins and 108 couplings per cell, supercells of some thousands of spins): 49 s on 16 vCPUs (AMD EPYC).", "Together these used 5.5 vCPU-hours."]}}